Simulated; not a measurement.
{"property": "capture of carriers at a defect's level", "host": "wurtzite AlN", "formula": "AlN", "space_group": "P6_3mc", "defect": "O on a site of N next to a vacancy of N", "symbol": "O_N–v_N", "level": "(+3/+2)", "series": ["Capture at the levels of O_N–v_N in wurtzite AlN", "Capture at the (+3/+2) level of O_N in wurtzite AlN, alone and with a neighbouring defect", "Capture at the (+3/+2) level of v_N in wurtzite AlN, alone and with a neighbouring defect"], "method": "Every value is calculated by DFT, and not measured, in our plane-wave PAW DFT code. Each is under its method's name: the screened hybrid HSE06; DD-r²SCAN, which is r²SCAN with a share of 1/ε∞ = 0.236 of unscreened exact exchange; the middle-range hybrid HISS; or plain r²SCAN, whose gap is too narrow. The cell has 160 sites, on r²SCAN's lattice, with one mean-value k-point and smooth cutoffs centred on 510 eV (HSE06 and HISS) and 540 eV (DD-r²SCAN and r²SCAN). Each charge's start came from a search of many sites, shapes and spins in r²SCAN and HSE06, on an earlier build. HSE06 relaxed those starts. To find two states that a downhill path joins, one charge's structure is then given the other charge and relaxed. Each method relaxed both states at those spins, and followed each along the line through the minima, with closed shells kept unpolarised. Lower electronic states were searched for at both minima's structures, and not at the other points. The points take a looser SCF tolerance than the default, which moved a test's energy by under 0.2 meV. Where the carrier leaves its orbital on the defect, the difference of the two curves is extended as a straight line. Levels have Kumagai and Oba's correction (Phys. Rev. B 89, 195205), and count from that method's own band edges. The ions beyond the cell are added, as a second vibration that a point charge displaces, to the relaxation energies, Huang–Rhys factors, light, barriers and cross-sections. Cross-sections follow Alkauskas, Yan and Van de Walle (Phys. Rev. B 90, 075202), on each method's anharmonic curves. All take HSE06's electron–phonon coupling with the bands within 26 meV of the edge, uncorrected for the cell's charge, and a point charge's Sommerfeld factor at HSE06's harmonic mean mass. That analysis is by our own code. There is no spin–orbit coupling, dispersion term, vibrational entropy or narrowing of the gap by vibrations.", "lab_check": {"result": "This kind missed most of the marks that were set before it was compared with measurements. Only its levels passed. The figures are HSE06's, mostly for Si, Ge and GaN, and no gate oxide or silicon nitride was checked.", "levels": "Passed in HSE06 and DD-r²SCAN, and missed in the other two. 55 of 57 were found, and missed by 0.13 eV on average (10% of the gap), and by up to 0.67. DD-r²SCAN's missed by 0.13, HISS's by 0.18 and r²SCAN's by 0.28. Differences within a host missed by 0.14 eV, which is 90% of their mean size, though those over 0.2 eV had the right sign in 93% of pairs. The only three in oxides (Ga₂O₃ and ZnO) were all about 0.4 eV too shallow (34 to 71% of their depth). HSE06's gaps of GaN and AlN are 8% too narrow, and the other hybrids' 5 to 16% too wide. Oxides' gaps may be further off.", "relaxation_energies": "Missed. 20 were too large by 0.17 eV on average (53% of the measured mean), as an offset and not a factor, and the other hybrids' were larger still. In GaN about 0.07 eV of that comes from how the measured ones are defined. Changes within a host were good to 28%, and those over 0.1 eV had the right sign in 96% of pairs. Ten phonon energies were 37% too low, largely as they leave out the ions beyond the cell.", "light": "Missed. All 16 energies were too low, by 0.45 eV on average (17%; DD-r²SCAN's missed by 12% and HISS's by 11%) and by up to 1.3 in ZnO, though changes over 0.2 eV within a host all had the right sign. Ten widths in GaN were within 11% on average, but their order was unreliable.", "cross_sections": "Missed badly. 30 of 44 got a value. The 16 that release under three times their relaxation energy were off by a median factor of 10, and by up to 10⁵. The other 14 were off by a median factor of about 6,000, and by up to 10¹⁰ or more, nearly all too low, as were all 7 at attractive centres.", "barriers": "Missed. The cross-sections' own had a value for only 11, which missed by 0.02 eV on average, or as much as their size. Of the 16 classical barriers on the curves, 8 were under 0.1 eV, and the rest were 0.12 to 2.3 eV. So a high barrier or a small cross-section here doesn't show that the real capture is slow."}, "known_error": "A random sample, of 69 levels of 25 defects, was repeated in HSE06 in a cell about twice as large, at one k-point. In gaps over 2 eV the levels moved by 0.3% of the gap on average, the relaxation energies by 1.5% of their mean and the barriers by 5% of theirs. In narrower gaps those were 1.3%, 7% and 27%, the last mostly in a few cases. Cross-sections typically moved under twofold, but at worst by over 10⁵ (in Ge). By the later, fuller set of those repeats, about one in nine distances between the minima, and one in seven Huang–Rhys factors, moved by 10% or more. Searching 26 crossings in all coordinates changed their barriers by about 20% of their mean, and lowered 5 by over 0.1 eV. In a small cell, VASP's HSE06 repeated 172 sums of the two relaxation energies to 0.3% of their mean in the wider gaps, and to 0.5% in the narrower. In one more it ended in another electronic state, and was 55% higher. A barrier that rests on an extended curve is rough. Searching 61 defects again, with three times the random moves, found a lower state at 7 of their 183 stable charges (4%).", "definitions": "Q is the mass-weighted distance along the straight line from the higher charge's minimum (x = 0) to the lower's (x = 1). A charge's relaxation energy is its energy at the other's structure above its own minimum. Its phonon energy is from the cell's curvature along Q about that minimum, and its Huang–Rhys factor counts the phonons in its relaxation. A barrier on the curves is the least classical energy at which the two states meet, with the carrier at its band's edge. Tunnelling or a crossing off the line can make a real activation energy far lower, and a repulsive centre's field adds to it. Marcus's is (released − λ)²/4λ, for the mean relaxation energy λ, where the two are within twofold. A capture is inverted if it releases more than the final charge's relaxation energy. Light's energies are vertical ones, between the level and that band's edge. They're given where they lie in the gap and both charges keep the carrier on the defect, and don't show that it glows. A width is at half height, for a Gaussian. It takes one vibration along the line for all those in the cell, and so is narrower than they would give wherever soft and stiff ones both take part. A cross-section is for direct capture by many phonons alone, into one final structure, and is the coefficient over √(3kT/m), with the density-of-states mass. It leaves out capture through excited or hydrogen-like states, other vibrations, Auger capture and light, so a real one can be far larger. The carrier is taken to be in its band, though many oxides trap holes by themselves. A host's atom between the sites, with an empty site beside it, has sometimes just swung aside by about 1 Å, with its bonds whole. A small v is a vacancy.", "notes_with_values_in_HSE06_unless_they_name_another_method": ["Some of these results are doubtful; see the notes after them."], "band_gap_eV": {"HSE06": 5.59, "DD-r²SCAN": 6.65, "HISS": 6.62, "r²SCAN": 4.91}, "level_above_valence_band_eV": {"HSE06": 0.49, "DD-r²SCAN": 1.09, "HISS": 1.04, "r²SCAN": -0.03}, "distance_between_the_minima_u½Å": {"HSE06": 4.07, "DD-r²SCAN": 4.07, "HISS": 4.06, "r²SCAN": 4.06}, "longest_move_of_an_atom_Å": {"HSE06": 0.7, "DD-r²SCAN": 0.7, "HISS": 0.7, "r²SCAN": 0.7}, "part_of_each_relaxation_energy_from_ions_beyond_the_cell_eV": 0.2, "states": [{"charge": 3, "net_spin_μB": 1, "structure_in_HSE06": "One O lies on a 4-fold site of N, with 4 Al at 1.85 to 2.02 Å. A 4-fold site of N is empty, 3.14 Å from the O. Of the host's other atoms, these have drawn together: Al–N from 3.08 to 2.16 Å.", "relaxation_energy_eV": {"HSE06": 1.17, "DD-r²SCAN": 1.25, "HISS": 1.32, "r²SCAN": 1.06}, "phonon_energy_meV": {"HSE06": 30, "DD-r²SCAN": 32, "HISS": 32, "r²SCAN": 29}, "Huang_Rhys_factor": {"HSE06": 34.0, "DD-r²SCAN": 35.0, "HISS": 37.0, "r²SCAN": 31.0}}, {"charge": 2, "net_spin_μB": 0, "structure_in_HSE06": "One O lies on a 4-fold site of N, with 4 Al at 1.92 to 2.01 Å. A 4-fold site of N is empty, 3.07 Å from the O.", "relaxation_energy_eV": {"HSE06": 1.41, "DD-r²SCAN": 1.43, "HISS": 1.47, "r²SCAN": 1.38}, "phonon_energy_meV": {"HSE06": 35, "DD-r²SCAN": 35, "HISS": 36, "r²SCAN": 34}, "Huang_Rhys_factor": {"HSE06": 37.0, "DD-r²SCAN": 37.0, "HISS": 38.0, "r²SCAN": 36.0}}], "electron_capture": {"reaction": "O_N–v_N(+3) + e⁻ → O_N–v_N(+2)", "centre": "attractive", "energy_released_eV": {"HSE06": 5.1, "DD-r²SCAN": 5.55, "HISS": 5.57, "r²SCAN": 4.94}, "barrier_on_the_curves_eV": {"HSE06": "over 2.5", "DD-r²SCAN": "over 2.5", "HISS": "over 2.5", "r²SCAN": "over 2.5"}, "Marcus's_barrier_eV": {"HSE06": "over 2.5", "DD-r²SCAN": "over 2.5", "HISS": "over 2.5", "r²SCAN": "over 2.5"}, "emitted_light_eV": {"HSE06": 3.69, "DD-r²SCAN": 4.13, "HISS": 4.1, "r²SCAN": 3.56}, "its_width_at_0_K_eV": {"HSE06": 0.45, "DD-r²SCAN": 0.45, "HISS": 0.46, "r²SCAN": 0.45}, "doubts_on_the_cross_section": "In HSE06 the capture releases over three times its relaxation energy, where one vibration gives far too little, and other routes usually take over. An attractive centre often captures much faster through its hydrogen-like states.", "direct_multiphonon_cross_section_at_300_K_cm²": {"HSE06": "under 1e-24", "DD-r²SCAN": "under 1e-24", "HISS": "under 1e-24", "r²SCAN": "under 1e-24"}, "in_HSE06": {"coupling_eV_per_u½Å": 0.092, "coupling_taken_at": "O_N–v_N(+2)", "Sommerfeld_factor_at_300_K": 33.0}}, "hole_capture": {"reaction": "O_N–v_N(+2) + h⁺ → O_N–v_N(+3)", "centre": "repulsive", "energy_released_eV": {"HSE06": 0.49, "DD-r²SCAN": 1.09, "HISS": 1.04, "r²SCAN": -0.03}, "barrier_on_the_curves_eV": {"DD-r²SCAN": 0.01, "HISS": 0.02}, "Marcus's_barrier_eV": {"HSE06": 0.12, "DD-r²SCAN": 0.01, "HISS": 0.02, "r²SCAN": 0.32}, "absorbed_light_that_frees_the_carrier_eV": {"HSE06": 1.9, "DD-r²SCAN": 2.52, "HISS": 2.52, "r²SCAN": 1.35}, "doubts_on_the_cross_section": "The coupling along the line is very weak, as it is where symmetry forbids it, so other vibrations, or a band just past the edge, may carry the capture. A point charge overstates the repulsion of so heavy or weakly screened a carrier.", "direct_multiphonon_cross_section_at_300_K_cm²": {"HSE06": "under 1e-24", "DD-r²SCAN": 5.8e-23, "HISS": 3.6e-23, "r²SCAN": "under 1e-24"}, "in_HSE06": {"coupling_eV_per_u½Å": 0.0006, "coupling_taken_at": "O_N–v_N(+3)", "Sommerfeld_factor_at_300_K": 4.3e-06}}, "agreement_between_methods": {"the_level_lies": {"in the gap's lower half": "HSE06, DD-r²SCAN and HISS", "outside the gap": "r²SCAN"}, "the_lower_barrier_on_the_curves_is": {"the hole's": "HSE06, DD-r²SCAN, HISS and r²SCAN"}, "the_electron's_capture_is": {"inverted": "HSE06, DD-r²SCAN, HISS and r²SCAN"}, "the_hole's_capture_is": {"not inverted": "HSE06, DD-r²SCAN, HISS and r²SCAN"}, "range_of_λ_among_the_hybrids_as_percent_of_its_mean": 8}, "atoms_in_HSE06": {"orbital_that_takes_the_carrier": "By Löwdin's projections at x = 0.5 and one k-point, which can make like atoms differ, it has 17% on Al5 (mostly p), 15% on Al6 (mostly p), 15% on Al7 (mostly p) and 11% on Al1 (mostly p), and 4% on the half of the atoms that is furthest from the defect.", "bonds_and_near_distances_that_change_most_Å_from_+3_to_+2": ["Al1–N1 2.164 → 3.039", "Al1–Al5 3.843 → 3.156", "Al1–Al7 3.827 → 3.143", "Al1–Al6 3.823 → 3.142", "Al9–Al1 2.639 → 3.060", "Al1–Al8 2.639 → 3.060", "N1–Al10 2.087 → 1.932", "Al1–O1 1.848 → 1.916", "Al9–N1 1.939 → 1.888"], "shortest_distances_between_a_vacancy's_neighbours_Å": ["Al–Al 3.41 → 3.23 (3.11 in the perfect crystal)", "Al–Al 3.41 → 3.23 (3.11 in the perfect crystal)", "Al–Al 3.43 → 3.27 (3.11 in the perfect crystal)", "Al–Al 3.82 → 3.14 (3.07 in the perfect crystal)", "Al–Al 3.83 → 3.14 (3.07 in the perfect crystal)", "Al–Al 3.84 → 3.16 (3.07 in the perfect crystal)"], "columns": "atom | place at x = 0, in Å from the defect's middle | move to x = 1, in Å | moments at x = 0 and 1, in μB | Bader charges likewise", "nearest_atoms": ["O1 | 0.00 -0.91 -1.28 | 0.00 0.03 0.06 | 0.01 0.00 | -1.79 -1.80", "Al1 | 0.00 0.94 -1.34 | 0.00 0.01 0.70 | 0.05 0.00 | 2.47 1.63", "Al2 | -1.61 -1.81 -0.63 | 0.00 0.00 0.01 | 0.01 0.00 | 2.50 2.49", "Al3 | 1.61 -1.81 -0.63 | 0.00 0.00 0.01 | 0.01 0.00 | 2.50 2.49", "Al4 | 0.00 -0.97 -3.30 | 0.00 0.09 0.08 | 0.00 0.00 | 2.49 2.49", "Al5 | 0.00 -1.04 1.95 | 0.00 0.11 -0.06 | 0.19 0.00 | 2.13 2.13", "Al6 | 1.72 1.90 1.94 | -0.08 -0.05 -0.05 | 0.17 0.00 | 2.22 2.24", "Al7 | -1.72 1.91 1.94 | 0.09 -0.05 -0.05 | 0.17 0.00 | 2.23 2.24", "N1 | 0.00 0.90 -3.50 | 0.00 0.01 -0.18 | 0.00 0.00 | -2.51 -2.48", "Al8 | 1.65 1.86 -3.17 | -0.09 -0.05 0.05 | 0.00 0.00 | 2.48 2.48", "Al9 | -1.65 1.86 -3.17 | 0.09 -0.05 0.05 | 0.00 0.00 | 2.48 2.48", "Al10 | 0.00 0.92 -5.59 | 0.00 0.00 -0.02 | 0.00 0.00 | 2.48 2.48"]}, "curves_in_HSE06": {"columns": "x | Q in u½Å | the cell's energy in eV above its own minimum, of O_N–v_N(+3) | of O_N–v_N(+2). Brackets mark a point that the curve leaves out, as one charge's electrons are changing their state there or before it, and a dash one that wasn't obtained.", "points": ["-0.71 | -2.89 | 2.699 | 4.978", "-0.59 | -2.40 | 1.480 | 3.608", "-0.44 | -1.79 | 0.638 | 2.567", "-0.34 | -1.39 | 0.322 | 2.103", "0.00 | 0.00 | 0.000 | 1.213", "0.17 | 0.68 | 0.037 | 0.929", "0.33 | 1.36 | 0.125 | 0.670", "0.50 | 2.04 | 0.250 | 0.427", "0.67 | 2.71 | 0.417 | 0.214", "0.83 | 3.39 | 0.648 | 0.060", "1.00 | 4.07 | 0.966 | 0.000", "1.26 | 5.14 | (1.671) | 0.187", "1.46 | 5.94 | – | 0.628", "1.67 | 6.78 | – | 1.422", "1.88 | 7.63 | – | 2.621"]}, "host_crystal": {"primitive_cell_Å": ["3.1071 0.0000 0.0000", "-1.5536 2.6908 0.0000", "0.0000 0.0000 4.9789"], "supercell_matrix": [[-4, 0, 0], [1, -2, 2], [2, 5, 0]], "nearest_image_Å": 12.4, "means_over_directions_in_r²SCAN": {"optical_permittivity": 4.24, "static_permittivity": 8.23, "mean_longitudinal_optical_phonon_meV": 113}, "masses_of_one_band_and_valley_in_HSE06": {"electron": {"density_of_states": 0.3, "harmonic_mean": 0.3}, "hole": {"density_of_states": 1.6, "harmonic_mean": 0.64}}}, "notes_on_the_results": {"notes_with_values_in_HSE06_unless_they_name_another_method": ["O_N–v_N(+3) is never the lowest charge (a negative U), by at least 0.04 eV: +4 and +2 are equal at 0.48 eV from the valence band's edge.", "This O_N–v_N(+2) lies 0.05 eV above the lowest that was found at that charge. The level between the two charges' lowest states is at 0.44 eV from the valence band's edge.", "In the search for starts this pair at +3 and +2 lay above its separated parts at every Fermi level, so there it isn't bound, and would last only while they can't move.", "In HSE06, DD-r²SCAN, HISS and r²SCAN an atom moves by over 0.6 Å, so one straight vibration describes the change only roughly.", "In r²SCAN the level lies outside the gap, so one of the two charges would give up its carrier to a band."]}, "run_times": ["HSE06 relaxation and search for lower electronic states in our DFT code, 3 runs (159 atoms): 19 to 20 s each on one H100.", "HSE06 in our DFT code: both charges' relaxations, the points of both curves, and the searches for lower electronic states (159 atoms): 127 s on one H100.", "HSE06 relaxation of the perfect supercell, and band edges in the primitive cell, in our DFT code (160 atoms): 10 s on one H200.", "HSE06 electron–phonon couplings with the band edges in our DFT code (159 atoms): 90 s on one H100.", "DD-r²SCAN in our DFT code: both charges' relaxations, the points of both curves, and the searches for lower electronic states (159 atoms): 168 s on one H100.", "DD-r²SCAN relaxation of the perfect supercell, and band edges in the primitive cell, in our DFT code (160 atoms): 15 s on one H200.", "HISS in our DFT code: both charges' relaxations, the points of both curves, and the searches for lower electronic states (159 atoms): 161 s on one H100.", "HISS relaxation of the perfect supercell, and band edges in the primitive cell, in our DFT code (160 atoms): 26 s on one H200.", "r²SCAN in our DFT code: both charges' relaxations, the points of both curves, and the searches for lower electronic states (159 atoms): 496 s on 32 vCPUs (AMD EPYC 9755).", "r²SCAN relaxation of the perfect supercell, and band edges in the primitive cell, in our DFT code (160 atoms): 20 s on one H200."]}